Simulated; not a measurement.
{"formula": "SrV2As2", "space_group": "I4/mmm", "property": "relaxed structure and formation energy", "method": {"name": "r²SCAN", "program": "dft", "known_error": "On magnetic metals in our tests, it missed measured formation enthalpies by 0.08 eV per atom and volumes by 2% on average. Its competing phases and elements may have used any of our builds. Put on one zero, their energies agreed within 0.13 meV per atom in nine of ten, but about one magnetic run in fifty ended in another state."}, "notes": ["A learned potential took the relaxation's first steps, and DFT finished it. No distortion of lower symmetry was looked for, except any that an order of spins or orbitals brings, so the crystal may be unstable against one.", "The hull is built from a list of measured and predicted phases of these elements, in the same method. Most of those were relaxed by a learned potential and then loosely by DFT, which in a few left the potential's cell as it was.", "In our tests the cohesive energies of 22 transition metals missed by 0.4 eV per atom on average, and a compound carries its elements' errors in proportion.", "The states at the Fermi level are averaged over about 0.1 eV.", "Our list of phases has no other structure of this formula, so none was compared."], "caution": "Some of these results are doubtful; see the notes after them.", "structure": {"cell": {"a": 3.933, "c": 13.322}, "sites": [["Sr", "2a", 0, 0, 0], ["V", "4d", 0, 0.5, 0.25], ["As", "4e", 0, 0, 0.368]], "relaxed_in": "r²SCAN", "before_relaxation": {"source": "a calculated one from the Alexandria database", "space_group": "I4/mmm", "cell": {"a": 3.86, "c": 13.41}, "sites": [["Sr", "2a", 0, 0, 0], ["V", "4d", 0, 0.5, 0.25], ["As", "4e", 0, 0, 0.3699]]}}, "values": {"formation_energy_eV_per_atom": -0.846, "energy_above_hull_meV_per_atom": 21, "cohesive_energy_eV_per_atom": 4.22, "band_gap_eV": 0.0, "states_at_fermi_level_per_eV_per_atom": 0.42, "unenhanced_sommerfeld_coefficient_mJ_per_K2_per_mol_of_atoms": 1.0, "density_g_per_cm3": 5.47, "volume_Å3_per_atom": 20.61, "magnetic_order": "antiferromagnetic", "kind_of_order_is_decided_in_this_method": true, "net_moment_μB_per_formula_unit": 0.0, "dimensions_of_bonding": 3, "is_polar": false, "nearest_neighbours_Å": {"V–As": 2.52, "Sr–As": 3.29}, "neighbours": {"Sr": "8 As at 3.29 Å [SrAs₈ cube]", "V": "4 As at 2.52 Å and 4 V at 2.78 Å [VAs₄ tetrahedron, angles 103 to 113°]", "As": "4 V at 2.52 Å and 4 Sr at 3.29 Å"}, "shortest_distances_of_other_pairs_Å": {"Sr–V": 3.87, "Sr–Sr": 3.93}, "lowest_mixture_of_other_formulas": [{"formula": "V4As3", "space_group": "C2/m", "share_of_atoms": 0.448, "formation_energy_eV_per_atom": -0.629, "structure_is_from": "the Materials Project"}, {"formula": "Sr5As4", "space_group": "Cmce", "share_of_atoms": 0.36, "formation_energy_eV_per_atom": -1.346, "structure_is_by_analogy": true}, {"formula": "V3As", "space_group": "Pm-3n", "share_of_atoms": 0.192, "formation_energy_eV_per_atom": -0.527, "structure_is_from": "the Materials Project"}], "energy_above_that_mixture_meV_per_atom": 21}, "notes_on_the_results": {"notes": ["Through its 8 As, Sr shares faces with 4 Sr, edges with 4 Sr and 8 V, and corners with 16 V. Through its 4 As, V shares edges with 4 Sr and 4 V, and corners with 8 Sr and 4 V (V–As–V 103°).", "The formation energy is relative to fcc Sr (ferromagnetic in r²SCAN, unlike the real metal; the moments lower that metal by about 8 meV per Sr atom), bcc V and black As (not its usual form).", "Only some starts reach its moments, and DFT often gives such a metal moments that the real one lacks, so this one's may not be real."]}, "run_times": {"relaxation_and_ground_state": ["The learned potential PET-OMat, first guess at the structure, which DFT may not use (5 atoms): 9 s on 4 vCPUs (AMD EPYC).", "r²SCAN single point, 21 runs: from 6 s (5 atoms, 392 k-points, light settings) to 16 s (10 atoms, 196 k-points, spin-polarised, light settings) on 4 vCPUs (AMD EPYC), summing to 3.6 min.", "r²SCAN single point, 6 runs (spin-polarised): from 8 s (20 atoms, 98 k-points, light settings) to 28 s (20 atoms, 256 k-points) on 16 vCPUs (AMD EPYC), summing to 81 s.", "r²SCAN relaxation, 3 runs (5 atoms, 400 k-points): from 12 s (4 steps) to 31 s (spin-polarised, 8 steps) on 4 vCPUs (AMD EPYC), summing to 64 s.", "r²SCAN relaxation, 4 runs (spin-polarised): from 10 s (10 atoms, 200 k-points, 3 steps) to 21 s (20 atoms, 98 k-points, 6 steps) on 16 vCPUs (AMD EPYC), summing to 58 s.", "r²SCAN single point with band energies (10 atoms, 512 k-points, bands at 123 k-points, spin-polarised): 21 s on 16 vCPUs (AMD EPYC).", "Together these used 62 vCPU-minutes."]}}